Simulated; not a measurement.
{"material": "amorphous SiO₂/largely crystalline HfO₂ with an oxide layer of 75% Pm and 25% W", "family": "dipole layers between amorphous silica and largely crystalline hafnia", "design": {"dopant": "W", "codopant": "Pm", "share": 75}, "added_cations_1e14_per_cm2": {"Pm": 5.44, "W": 1.81}, "method": "Learned potentials made this structure. NEP89 quenched the two films, and PET-MAD relaxed them, and then, with every mass set to 25 u, melted the middle of the stack at 5000 K, held it at 3200 K for 4.5 ps, cooled it to 1400 K in 9 ps and then to 100 K, and relaxed it. r²SCAN in our DFT code at 500 eV (PAW, Γ point, dipole correction) then relaxed it for up to 12 steps, towards 0.12 eV/Å. Atoms tagged 0 stayed where the potentials put them, and those tagged 2 moved as one body. The undoped stacks' and crystalline oxides' values were calculated beforehand in our DFT code, with the same PAW files. A threshold shift is the vacuum step of a blank, which is the same stack with a layer of HfO₂, less this stack's. The learned potential is poor for open 4f shells, so it melted La in place of Pm, and only the DFT relaxation tells the two apart. There Pm is trivalent, with its 4f electrons held in the core, so their levels are left out of the gap.", "check_against_measurements": "This method missed its check: for six elements, differences between mean shifts were 0.32 V off, where 0.25 was allowed and predicting no change gives 0.44. That supports a large change's direction, and not its size. The other quantities are unchecked. No measured shift was compared for Pm. No measured shift was compared for W.", "limits": "There is no silicon channel, gate metal or fixed charge, and the layer was put at the interface by hand. The potentials have no explicit long-range electrostatics. PET-MAD's energies favour large dipoles more than r²SCAN's do, so it probably exaggerates differences between layers. The slab's free faces can set its gap. The melt's height is fixed by an assumed volume for each oxide, which the added thickness mostly repeats.", "note": "This is one small glass. Its step scatters from glass to glass by 0.6 to 1.2 V, depending on the layer, so only the mean of many is a prediction. A state's shares are as our DFT code divides it among the atoms, and another division would give other shares.", "caution": "Some of these results are doubtful; see the notes after them.", "zero_of_the_shifts": "The blank only adds HfO₂ to HfO₂, which should shift nothing, yet its vacuum step lies 0.26 ± 0.05 V from that of the stack with no layer, for an unknown cause. So the zero of these shifts is unsure by about that much, and those from the blank were mostly more negative than the measured ones.", "threshold_shift_of_all_cells_V": {"mean": -0.418, "standard_error": 0.075, "cells": 128, "mean_from_the_stack_with_no_layer": -0.153}, "r2SCAN": {"vacuum_step_hafnia_less_silica_eV": -1.29, "slab_gap_eV": 3.488, "highest_filled_state_shares": {"Si": 0.02, "O": 0.94, "Hf": 0.0, "W": 0.0, "Pm": 0.03}, "lowest_empty_state_shares": {"Si": 0.01, "O": 0.41, "Hf": 0.02, "W": 0.53, "Pm": 0.04}, "threshold_shift_V": -0.685, "largest_force_left_eV_per_angstrom": 0.111, "dopants": {"Pm": {"effective_coordination_number": 5.29, "oxygen_bond_angstrom": 2.371, "share_of_its_oxygens_on_Si": 0.52, "share_of_its_oxygens_on_Hf": 0.48}, "W": {"effective_coordination_number": 4.43, "oxygen_bond_angstrom": 1.826, "share_of_its_oxygens_on_Si": 0.2, "share_of_its_oxygens_on_Hf": 0.5}}, "Si_O_Si_bridges": 41, "oxygens_on_one_Si": 14, "O_O_bonds": 0}, "structure_from_the_learned_potentials": {"cell_angstrom": [10.5, 10.5, 30.0], "elements": "Si Si O O O Si O Si Si O O Si O O Si O O O O O O Si O O Si Si Si Si O O O Si O O O O Si O Si O O O O O Si O O O Si O O Si O Si O O Si O O O Si O Si O O O O O Si O Si O O O O Hf O Hf O Hf O O Hf O Hf Hf O O Hf O O O Hf O Hf O Hf O O O Hf O Hf O Hf Hf O Hf O O O O O O O O O O O O Hf O O O O Hf Hf O O Hf O O O Hf Hf Hf O Hf O O Hf O O O O W Pm O O O O O O O O W O Pm O Pm O O Pm O Pm O Pm", "tags": "01101100010001111011011010111101100111011111110010010011101000001100010021211111222212222112121221111122111221211121212122121212122221222111221111111111111111111111111", "positions_angstrom": [[5.265, 9.789, 6.37], [7.596, 5.74, 9.443], [2.474, 7.878, 11.955], [4.364, 3.748, 6.775], [8.675, 5.228, 10.55], [10.317, 5.618, 14.218], [2.082, 4.79, 7.426], [4.171, 7.804, 8.384], [0.012, 1.104, 7.097], [6.123, 10.457, 10.849], [4.382, 6.175, 8.103], [0.307, 8.926, 6.106], [2.952, 1.602, 7.58], [7.611, 2.002, 9.897], [0.972, 7.213, 11.989], [7.298, 1.592, 12.474], [9.239, 9.635, 14.583], [5.263, 8.869, 7.748], [0.412, 3.862, 11.466], [8.755, 8.657, 17.088], [6.665, 4.502, 8.896], [6.615, 7.158, 11.926], [1.853, 2.968, 9.296], [0.81, 10.486, 6.209], [1.035, 2.975, 15.115], [8.231, 9.89, 6.343], [3.785, 7.087, 11.33], [9.085, 8.87, 11.375], [7.61, 5.126, 15.586], [5.446, 9.001, 17.041], [0.596, 0.721, 8.595], [6.064, 2.634, 12.612], [0.404, 4.519, 15.314], [3.448, 6.298, 5.734], [4.139, 8.991, 5.444], [7.478, 0.483, 16.07], [5.085, 8.405, 15.558], [6.6, 3.597, 13.838], [2.056, 1.378, 8.913], [3.013, 4.412, 16.565], [9.251, 8.228, 9.916], [4.545, 6.856, 15.744], [6.614, 6.679, 10.365], [9.066, 4.909, 13.424], [10.279, 4.92, 10.471], [8.842, 10.451, 11.176], [1.498, 8.148, 5.315], [10.365, 4.466, 8.902], [7.477, 0.816, 11.045], [6.758, 9.815, 5.684], [2.825, 8.132, 7.525], [6.404, 3.086, 9.67], [8.307, 6.558, 8.195], [2.994, 7.885, 5.918], [3.969, 7.993, 9.956], [2.785, 0.777, 10.227], [7.536, 4.978, 13.983], [8.932, 0.849, 6.734], [0.98, 6.131, 13.206], [9.318, 9.075, 5.416], [3.603, 5.219, 6.995], [0.397, 2.699, 6.987], [4.455, 2.186, 7.382], [5.073, 0.924, 6.545], [5.866, 3.443, 11.182], [0.612, 6.347, 10.663], [5.297, 2.321, 8.781], [10.45, 8.149, 7.524], [1.056, 3.74, 8.096], [5.081, 7.743, 12.157], [9.045, 8.014, 8.354], [8.076, 9.159, 7.776], [1.983, 5.789, 24.625], [5.461, 4.892, 17.638], [8.978, 5.789, 24.622], [8.892, 8.696, 19.381], [9.791, 6.843, 15.086], [3.739, 6.032, 20.573], [4.083, 7.161, 18.646], [7.121, 0.921, 20.561], [8.972, 2.98, 24.681], [1.977, 0.538, 24.631], [0.23, 1.83, 24.259], [0.234, 0.577, 22.676], [9.09, 3.343, 19.367], [8.985, 9.668, 23.162], [8.983, 0.54, 24.633], [0.229, 3.303, 22.873], [3.731, 7.079, 24.258], [9.017, 7.161, 20.771], [5.504, 7.175, 20.717], [5.48, 8.229, 24.685], [7.322, 5.998, 20.441], [5.476, 0.538, 24.618], [2.06, 8.24, 18.466], [7.238, 0.572, 22.675], [1.981, 4.416, 23.154], [9.071, 4.647, 21.043], [10.252, 10.173, 18.92], [9.191, 2.697, 17.443], [5.1, 3.223, 19.189], [5.441, 9.864, 20.984], [8.976, 4.414, 23.156], [7.216, 5.825, 22.676], [0.349, 6.061, 20.54], [3.726, 0.529, 20.54], [1.902, 10.26, 20.987], [5.474, 4.418, 23.158], [1.983, 2.981, 24.682], [7.993, 4.982, 18.774], [1.981, 8.231, 24.684], [6.583, 8.318, 14.812], [3.225, 2.098, 19.242], [3.761, 9.727, 18.988], [7.235, 8.549, 22.873], [0.56, 2.287, 19.451], [5.476, 5.787, 24.636], [8.956, 9.865, 21.075], [3.718, 0.57, 22.67], [0.302, 4.78, 18.847], [5.481, 9.66, 23.155], [5.473, 2.979, 24.682], [1.963, 4.78, 21.078], [3.732, 8.545, 22.865], [8.909, 1.88, 20.795], [3.726, 1.829, 24.252], [1.855, 3.446, 18.423], [3.728, 3.293, 22.857], [5.496, 4.63, 20.782], [7.23, 7.078, 24.26], [0.234, 8.549, 22.863], [0.235, 5.826, 22.671], [7.223, 3.299, 22.863], [0.083, 0.679, 20.586], [0.233, 7.082, 24.254], [1.982, 9.667, 23.156], [3.735, 5.822, 22.674], [5.597, 8.615, 19.227], [2.17, 6.714, 17.239], [7.099, 2.558, 19.163], [7.226, 1.832, 24.254], [8.986, 8.229, 24.685], [5.292, 1.862, 20.714], [0.093, 7.52, 18.834], [10.371, 1.914, 14.875], [7.922, 9.326, 15.63], [3.738, 0.474, 16.713], [7.198, 10.025, 19.119], [5.118, 2.19, 17.392], [7.277, 7.449, 18.92], [4.192, 9.495, 14.799], [2.195, 2.996, 14.024], [3.426, 4.707, 18.99], [4.644, 1.899, 12.835], [1.595, 2.391, 16.667], [3.923, 5.786, 17.156], [6.74, 6.016, 13.042], [9.432, 6.073, 17.131], [3.606, 5.532, 11.344], [7.12, 2.976, 16.521], [1.824, 9.736, 17.126], [7.788, 8.244, 12.131], [2.596, 3.481, 11.852], [10.446, 8.459, 12.161], [10.336, 0.644, 16.72], [2.092, 7.27, 20.398], [4.168, 10.274, 11.844]]}, "structure_after_r2SCAN": {"cell_angstrom": [10.5, 10.5, 30.0], "elements": "Si Si O O O Si O Si Si O O Si O O Si O O O O O O Si O O Si Si Si Si O O O Si O O O O Si O Si O O O O O Si O O O Si O O Si O Si O O Si O O O Si O Si O O O O O Si O Si O O O O Hf O Hf O Hf O O Hf O Hf Hf O O Hf O O O Hf O Hf O Hf O O O Hf O Hf O Hf Hf O Hf O O O O O O O O O O O O Hf O O O O Hf Hf O O Hf O O O Hf Hf Hf O Hf O O Hf O O O O W Pm O O O O O O O O W O Pm O Pm O O Pm O Pm O Pm", "tags": "01101100010001111011011010111101100111011111110010010011101000001100010021211111222212222112121221111122111221211121212122121212122221222111221111111111111111111111111", "positions_angstrom": [[5.265, 9.789, 6.37], [7.562, 5.766, 9.426], [2.342, 7.958, 11.943], [4.364, 3.748, 6.775], [8.64, 5.268, 10.536], [10.013, 5.818, 14.175], [2.082, 4.79, 7.426], [4.171, 7.804, 8.384], [0.012, 1.104, 7.097], [6.012, 10.485, 10.849], [4.382, 6.175, 8.103], [0.307, 8.926, 6.106], [2.952, 1.602, 7.58], [7.562, 2.046, 9.952], [0.826, 7.321, 11.963], [7.105, 1.625, 12.5], [8.635, 10.146, 14.2], [5.263, 8.869, 7.748], [0.42, 3.978, 11.481], [8.053, 9.294, 16.674], [6.665, 4.502, 8.896], [6.454, 7.266, 11.789], [1.857, 2.972, 9.305], [0.81, 10.486, 6.209], [0.797, 3.202, 14.868], [8.231, 9.89, 6.343], [3.625, 7.148, 11.311], [8.966, 8.941, 11.353], [7.13, 5.441, 15.421], [4.741, 9.646, 16.595], [0.596, 0.721, 8.595], [5.885, 2.684, 12.564], [0.132, 4.673, 15.148], [3.448, 6.298, 5.734], [4.139, 8.991, 5.444], [6.856, 1.146, 15.611], [4.458, 8.945, 15.154], [6.351, 3.695, 13.784], [2.056, 1.378, 8.913], [2.469, 4.908, 16.132], [9.185, 8.281, 9.911], [3.948, 7.404, 15.352], [6.535, 6.76, 10.244], [8.784, 5.063, 13.374], [10.254, 4.985, 10.454], [8.722, 10.516, 11.185], [1.498, 8.148, 5.315], [10.365, 4.466, 8.902], [7.345, 0.85, 11.068], [6.758, 9.815, 5.684], [2.825, 8.132, 7.525], [6.369, 3.114, 9.673], [8.307, 6.558, 8.195], [2.994, 7.885, 5.918], [3.818, 8.004, 9.919], [2.752, 0.789, 10.239], [7.243, 5.119, 13.85], [8.932, 0.849, 6.734], [0.721, 6.299, 13.202], [9.318, 9.075, 5.416], [3.603, 5.219, 6.995], [0.397, 2.699, 6.987], [4.455, 2.186, 7.382], [5.073, 0.924, 6.545], [5.77, 3.51, 11.147], [0.528, 6.447, 10.624], [5.297, 2.321, 8.781], [10.45, 8.149, 7.524], [1.056, 3.74, 8.096], [4.935, 7.874, 12.051], [9.045, 8.014, 8.354], [8.076, 9.159, 7.776], [1.24, 6.435, 24.204], [4.788, 5.449, 17.312], [8.235, 6.435, 24.201], [8.19, 9.337, 18.984], [9.434, 7.052, 14.983], [3.026, 6.676, 20.147], [3.406, 7.776, 18.236], [6.396, 1.528, 20.144], [8.228, 3.625, 24.26], [1.234, 1.184, 24.21], [-0.514, 2.476, 23.838], [-0.51, 1.223, 22.255], [8.389, 3.927, 18.982], [8.242, 10.314, 22.741], [8.24, 1.186, 24.212], [-0.514, 3.949, 22.452], [2.987, 7.724, 23.837], [8.288, 7.785, 20.338], [4.81, 7.812, 20.292], [4.737, 8.874, 24.264], [6.585, 6.606, 20.027], [4.733, 1.184, 24.197], [1.362, 8.801, 17.994], [6.495, 1.217, 22.254], [1.238, 5.062, 22.733], [8.341, 5.275, 20.635], [9.591, 10.776, 18.524], [8.538, 3.058, 17.132], [4.339, 3.817, 18.818], [4.714, 10.478, 20.55], [8.233, 5.06, 22.735], [6.473, 6.471, 22.255], [-0.378, 6.685, 20.102], [2.999, 1.151, 20.116], [1.182, 10.884, 20.582], [4.73, 5.064, 22.737], [1.24, 3.627, 24.261], [7.225, 5.52, 18.398], [1.237, 8.877, 24.263], [5.976, 8.867, 14.437], [2.473, 2.808, 19.009], [3.051, 10.38, 18.521], [6.492, 9.195, 22.452], [-0.132, 2.975, 19.193], [4.732, 6.432, 24.215], [8.227, 10.495, 20.657], [2.975, 1.215, 22.249], [-0.494, 5.409, 18.389], [4.738, 10.306, 22.734], [4.73, 3.625, 24.261], [1.215, 5.416, 20.638], [2.988, 9.191, 22.444], [8.177, 2.486, 20.397], [2.982, 2.475, 23.831], [1.114, 4.058, 18.071], [2.984, 3.939, 22.436], [4.748, 5.262, 20.388], [6.486, 7.724, 23.839], [-0.51, 9.195, 22.442], [-0.508, 6.472, 22.25], [6.48, 3.945, 22.442], [-0.626, 1.306, 20.185], [-0.51, 7.728, 23.833], [1.239, 10.313, 22.735], [2.992, 6.468, 22.253], [4.881, 9.24, 18.792], [1.539, 7.233, 16.816], [6.372, 3.146, 18.759], [6.483, 2.478, 23.833], [8.242, 8.875, 24.264], [4.589, 2.467, 20.332], [-0.625, 8.125, 18.394], [10.211, 2.122, 14.447], [7.264, 9.973, 15.202], [3.024, 1.021, 16.214], [6.494, 10.627, 18.694], [4.355, 2.669, 17.086], [6.593, 8.038, 18.456], [3.594, 9.986, 14.291], [2.144, 3.1, 14.011], [2.679, 5.344, 18.57], [4.442, 1.984, 12.72], [1.114, 2.698, 16.492], [3.256, 6.328, 16.748], [6.448, 6.076, 12.852], [8.455, 6.779, 16.901], [3.463, 5.587, 11.378], [6.423, 3.42, 16.356], [1.136, 10.257, 16.648], [7.664, 8.281, 12.081], [2.552, 3.535, 11.816], [10.319, 8.574, 12.153], [9.712, 1.135, 16.328], [1.377, 7.896, 19.953], [4.042, 10.32, 11.818]]}, "notes_on_the_results": {"known_limit": "Where our DFT code holds a lanthanide's 4f shell in the core, it uses pslibrary's PAW files with an added f projector. That projector was set by agreement with VASP, so a repeat in VASP isn't wholly independent. "}, "run_times": ["melt and quench of 2 cells with the learned potential PET-MAD, 64 runs (167 atoms): 3,200 to 5,192 s each on 4 vCPUs (AMD EPYC, Intel Xeon).", "r²SCAN relaxation in our DFT code, 128 runs (167 atoms): 168 to 844 s each on 16 vCPUs (AMD EPYC, Intel Xeon).", "HSE06 single point in our DFT code, 4 runs (167 atoms): 476 to 1,114 s each on 16 vCPUs (AMD EPYC, Intel Xeon)."]}